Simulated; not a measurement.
{"material": "amorphous Hf₀.₉Ca₀.₁O₁.₉ on Si", "family": "amorphous insulators on silicon, germanium and other cubic channels", "design": {"channel": "Si", "host": "Hf", "guest": "Ca", "share": 0.1, "nitrogen": 0}, "what": "one periodic stack of amorphous Hf₀.₉Ca₀.₁O₁.₉ and Si(001), with two interfaces", "formula": "Ca4Hf35O90Si88", "method": "A stack is periodic, with two abrupt interfaces on Si(001), and has no native oxide, interlayer, hydrogen or fixed charge. The insulator has just enough extra anions to take the electrons of the faces' cut bonds. The insulator was melted and quenched between the faces by the learned potential PET-MAD, with every mass set to 25 u, under restraints that keep the channel whole, its back bonds free of anions, the anions apart and the film unpolarised. Then r²SCAN relaxed it for up to about eight steps at one k-point, with the channel's inner planes held, and lined up the two sides by the potentials at their atoms. The insulator's edges are medians over 6 cells of the glass alone, which PET-MAD quenched and r²SCAN relaxed. They are from PBE0 with 1/ε∞ of exact exchange, in one snapshot of PET-MAD's zero-point and 300 K vibrations. The channel's edges are HSE06's at r²SCAN's lattice, with the valence edge raised as spin–orbit coupling raises r²SCAN's. The code is our DFT code, but for the channel's lattice and spin–orbit shift and the glass's ε∞, which are VASP's.", "check_against_measurements": {"summary": "This method failed its check, against internal photoemission from one group on 12 channels and photoemission from seven groups on silicon. Between channels, a change in the insulator's conduction edge over the channel's valence edge was 0.68 eV off (root mean square), where 0.5 was allowed and predicting no change gives 0.70. A change of insulator was 0.69 eV off for electrons, against 0.64, and 0.87 for holes, against 0.92. Without silica, both were about twice as far off as predicting no change. Against internal photoemission, the conduction edges of insulators other than silica lay 0.5 eV too low on silicon, on average, and 0.5 eV too high on germanium. Barriers for holes were 0.7 eV too high on average, and Al₂O₃'s and HfO₂'s on silicon 0.9 to 2.3 eV too high. Nine of the alloy channels weren't compared, SiGe among them. The channel's gap, which the barrier for electrons subtracts, is unchecked, as are the density, the permittivity and the bonds.", "properties": {}}, "caveats": ["The potential feels no long-range field, and it sets where the ions near the interface end up, and so the interface's dipole. Melting eight pairs again in r²SCAN moved their mean barriers by up to 0.7 eV, and the standard errors leave that out.", "A stack has a gap if r²SCAN gives it over 0.3 eV at its one k-point. The others are averaged in, and the mean is unsound if they are the majority.", "By our own rule, a cell is partly crystallised if its cations' strongest Bragg peak is over half a perfect crystal's. Glassy ones have 0.15 to 0.4 of it, and some lie between.", "The hybrid's gaps of these glasses can miss those of real films by about 2 eV either way. Silica's is 9.9 eV against a measured 8.9 (Afanas'ev and Stesmans, 2000)."], "against_photoemission": "This very pair wasn't compared. In the check's HfO₂ on Si, the insulator's conduction edge over the channel's valence edge is 0.65 eV below the median of 3 series of measurements (whose values span 0.1 eV), and the barrier for holes is 1.12 eV above the median of 6 series of measurements (whose values span 0.6 eV). In the check's Hf₀.₉Si₀.₁O₂ on Si, the insulator's conduction edge over the channel's valence edge is 0.25 eV below one group's measured value, and the barrier for holes is 0.63 eV above one group's measured value. This design may miss by another amount.", "this_stack": {"electron_barrier_ev": 2.436, "hole_barrier_ev": 2.683, "r2scan_gap_at_one_k_point_ev": 0.894}, "mean_of_all_stacks": {"electron_barrier_ev": 1.616, "hole_barrier_ev": 3.502, "percent_with_a_gap": 100.0}, "partly_crystallised": false, "strongest_bragg_peak_of_the_cations": 0.451, "mean_atom_of_the_channel_faces": {"bonds_to_insulator_anions": 1.938, "bonds_to_insulator_cations": 0.0, "bonds_along_the_face": 0.0, "share_with_under_four_bonds": 0.062}, "largest_force_left_ev_angstrom": 0.082, "quench_ps": 13.8, "structure_from_learned_potential": {"lattice_angstrom": [[10.88, 0.0, 0.0], [0.0, 10.88, 0.0], [0.0, 0.0, 30.867]], "sites_fractional": [["Si", 0.9369, 0.9626, 0.4532], ["Si", 0.2719, 0.2734, 0.4358], ["Si", 0.0223, 0.5316, 0.4441], ["Si", 0.2298, 0.7386, 0.4435], ["Si", 0.5292, 0.0251, 0.4389], ["Si", 0.7298, 0.2356, 0.4368], ["Si", 0.548, 0.5423, 0.4448], ["Si", 0.7479, 0.7485, 0.4334], ["Si", 0.1194, 0.3793, 0.3995], ["Si", 0.3751, 0.1228, 0.3972], ["Si", 0.1095, 0.8796, 0.404], ["Si", 0.3806, 0.6302, 0.4019], ["Si", 0.6275, 0.3866, 0.3971], ["Si", 0.8713, 0.1153, 0.3992], ["Si", 0.6219, 0.878, 0.3932], ["Si", 0.881, 0.6233, 0.3947], ["Si", 0.9987, 0.2458, 0.3551], ["Si", 0.2415, 0.9975, 0.3557], ["Si", 0.0029, 0.755, 0.353], ["Si", 0.2557, 0.5011, 0.3553], ["Si", 0.4998, 0.256, 0.3535], ["Si", 0.7511, 0.0004, 0.3511], ["Si", 0.496, 0.7489, 0.3524], ["Si", 0.7535, 0.5008, 0.3515], ["Si", 0.125, 0.125, 0.3084], ["Si", 0.375, 0.375, 0.3084], ["Si", 0.125, 0.625, 0.3084], ["Si", 0.375, 0.875, 0.3084], ["Si", 0.625, 0.125, 0.3084], ["Si", 0.875, 0.375, 0.3084], ["Si", 0.625, 0.625, 0.3084], ["Si", 0.875, 0.875, 0.3084], ["Si", 0.0, 0.0, 0.2643], ["Si", 0.25, 0.25, 0.2643], ["Si", 0.0, 0.5, 0.2643], ["Si", 0.25, 0.75, 0.2643], ["Si", 0.5, 0.0, 0.2643], ["Si", 0.75, 0.25, 0.2643], ["Si", 0.5, 0.5, 0.2643], ["Si", 0.75, 0.75, 0.2643], ["Si", 0.125, 0.375, 0.2203], ["Si", 0.375, 0.125, 0.2203], ["Si", 0.125, 0.875, 0.2203], ["Si", 0.375, 0.625, 0.2203], ["Si", 0.625, 0.375, 0.2203], ["Si", 0.875, 0.125, 0.2203], ["Si", 0.625, 0.875, 0.2203], ["Si", 0.875, 0.625, 0.2203], ["Si", 0.0, 0.25, 0.1762], ["Si", 0.25, 0.0, 0.1762], ["Si", 0.0, 0.75, 0.1762], ["Si", 0.25, 0.5, 0.1762], ["Si", 0.5, 0.25, 0.1762], ["Si", 0.75, 0.0, 0.1762], ["Si", 0.5, 0.75, 0.1762], ["Si", 0.75, 0.5, 0.1762], ["Si", 0.125, 0.125, 0.1322], ["Si", 0.375, 0.375, 0.1322], ["Si", 0.125, 0.625, 0.1322], ["Si", 0.375, 0.875, 0.1322], ["Si", 0.625, 0.125, 0.1322], ["Si", 0.875, 0.375, 0.1322], ["Si", 0.625, 0.625, 0.1322], ["Si", 0.875, 0.875, 0.1322], ["Si", 0.002, 0.9997, 0.0887], ["Si", 0.25, 0.2504, 0.0876], ["Si", 0.0046, 0.5006, 0.0874], ["Si", 0.2503, 0.7443, 0.0875], ["Si", 0.5051, 0.0013, 0.0887], ["Si", 0.7483, 0.2479, 0.0882], ["Si", 0.499, 0.502, 0.0877], ["Si", 0.7508, 0.7479, 0.0885], ["Si", 0.1284, 0.3756, 0.0421], ["Si", 0.383, 0.1288, 0.0452], ["Si", 0.1263, 0.8733, 0.045], ["Si", 0.3743, 0.6214, 0.0413], ["Si", 0.6261, 0.3778, 0.0447], ["Si", 0.8789, 0.1256, 0.0454], ["Si", 0.6299, 0.8759, 0.045], ["Si", 0.8763, 0.6249, 0.044], ["Si", 0.9845, 0.2651, 0.0006], ["Si", 0.2813, 0.9761, 0.0064], ["Si", 0.9774, 0.7736, 0.0015], ["Si", 0.2628, 0.4832, 0.9946], ["Si", 0.4828, 0.2769, 0.0004], ["Si", 0.7685, 0.9891, 0.0015], ["Si", 0.4866, 0.7701, 0.0023], ["Si", 0.7774, 0.4729, 0.002], ["O", 0.7255, 0.5424, 0.8607], ["O", 0.0056, 0.8124, 0.7148], ["O", 0.0003, 0.2674, 0.8385], ["Hf", 0.1873, 0.1447, 0.677], ["Hf", 0.6972, 0.5914, 0.7932], ["Hf", 0.4319, 0.8266, 0.7578], ["Hf", 0.6405, 0.132, 0.9053], ["O", 0.7981, 0.2459, 0.5758], ["O", 0.5062, 0.9264, 0.5854], ["O", 0.811, 0.8252, 0.6555], ["Hf", 0.4055, 0.345, 0.9073], ["Hf", 0.6499, 0.8636, 0.8526], ["O", 0.7984, 0.9351, 0.7337], ["Ca", 0.8878, 0.2949, 0.74], ["O", 0.5741, 0.8003, 0.6503], ["O", 0.5141, 0.1531, 0.7896], ["O", 0.9794, 0.9625, 0.8089], ["Hf", 0.9257, 0.9799, 0.6798], ["Hf", 0.5164, 0.241, 0.6809], ["O", 0.5655, 0.9235, 0.7989], ["O", 0.5324, 0.5146, 0.8019], ["O", 0.4497, 0.3989, 0.6984], ["O", 0.0713, 0.1278, 0.606], ["O", 0.7726, 0.2445, 0.8784], ["O", 0.7903, 0.5838, 0.6384], ["Hf", 0.6929, 0.8804, 0.6034], ["O", 0.0112, 0.5167, 0.7396], ["O", 0.8032, 0.6674, 0.7345], ["O", 0.2816, 0.1942, 0.8158], ["O", 0.3706, 0.3742, 0.9797], ["O", 0.2342, 0.624, 0.7098], ["O", 0.2663, 0.6999, 0.8757], ["Hf", 0.1048, 0.3084, 0.5905], ["O", 0.7826, 0.2924, 0.4808], ["Ca", 0.3051, 0.4799, 0.6594], ["Hf", 0.9141, 0.0731, 0.5634], ["O", 0.2309, 0.0374, 0.9629], ["O", 0.3239, 0.9268, 0.7993], ["O", 0.504, 0.2274, 0.5499], ["O", 0.1066, 0.9557, 0.6641], ["O", 0.7721, 0.9982, 0.8722], ["O", 0.0102, 0.2396, 0.5375], ["Hf", 0.9161, 0.583, 0.6887], ["Hf", 0.7853, 0.4088, 0.6211], ["O", 0.7105, 0.0519, 0.959], ["Hf", 0.6495, 0.0678, 0.7591], ["O", 0.4914, 0.218, 0.874], ["O", 0.8404, 0.8438, 0.4596], ["O", 0.3328, 0.8572, 0.7039], ["Hf", 0.9007, 0.1036, 0.8399], ["O", 0.4996, 0.4926, 0.5778], ["Ca", 0.4236, 0.3394, 0.7724], ["O", 0.0129, 0.7309, 0.9521], ["O", 0.9483, 0.023, 0.5], ["O", 0.9668, 0.4294, 0.5907], ["O", 0.5496, 0.7212, 0.9592], ["O", 0.1719, 0.314, 0.6534], ["O", 0.6559, 0.6493, 0.462], ["O", 0.9594, 0.4917, 0.8983], ["O", 0.775, 0.7642, 0.8121], ["Hf", 0.6048, 0.603, 0.5435], ["Hf", 0.1479, 0.1124, 0.9153], ["O", 0.2243, 0.4028, 0.7734], ["O", 0.5751, 0.7079, 0.7493], ["Hf", 0.9245, 0.8196, 0.7739], ["O", 0.4875, 0.5114, 0.9049], ["O", 0.0876, 0.7422, 0.7918], ["O", 0.8111, 0.4423, 0.7935], ["Hf", 0.8501, 0.4057, 0.8574], ["O", 0.4727, 0.7165, 0.5363], ["Hf", 0.1607, 0.5746, 0.7679], ["Hf", 0.914, 0.8607, 0.9114], ["Hf", 0.1678, 0.7738, 0.6786], ["Hf", 0.1803, 0.3377, 0.8327], ["O", 0.7256, 0.5214, 0.9568], ["O", 0.7969, 0.141, 0.7895], ["O", 0.3502, 0.169, 0.7056], ["O", 0.7584, 0.4866, 0.556], ["O", 0.7277, 0.019, 0.5581], ["O", 0.2049, 0.5322, 0.9493], ["Hf", 0.1658, 0.9582, 0.5959], ["Hf", 0.1977, 0.8321, 0.8374], ["O", 0.5345, 0.9929, 0.8811], ["O", 0.5439, 0.7156, 0.861], ["O", 0.269, 0.8159, 0.6234], ["O", 0.8725, 0.3999, 0.6786], ["O", 0.2346, 0.9935, 0.8718], ["O", 0.3808, 0.8725, 0.9919], ["Hf", 0.4036, 0.8812, 0.5285], ["O", 0.2311, 0.272, 0.8991], ["O", 0.2977, 0.0597, 0.6323], ["O", 0.4954, 0.9688, 0.4847], ["O", 0.9656, 0.4907, 0.4899], ["O", 0.3252, 0.3269, 0.4793], ["O", 0.6225, 0.1375, 0.4493], ["O", 0.7248, 0.7404, 0.5665], ["O", 0.9932, 0.9043, 0.5788], ["Hf", 0.4144, 0.3767, 0.5375], ["O", 0.2865, 0.7991, 0.4853], ["O", 0.8772, 0.3664, 0.9905], ["O", 0.0076, 0.1336, 0.7068], ["O", 0.0352, 0.7746, 0.8744], ["O", 0.6283, 0.3093, 0.6313], ["O", 0.5528, 0.0837, 0.6419], ["O", 0.5218, 0.4871, 0.4934], ["Hf", 0.6308, 0.1595, 0.587], ["O", 0.6554, 0.2116, 0.7196], ["Hf", 0.1007, 0.6046, 0.8991], ["Hf", 0.638, 0.6215, 0.9143], ["Hf", 0.6822, 0.7987, 0.7038], ["O", 0.9896, 0.0275, 0.898], ["O", 0.7544, 0.7751, 0.9038], ["Hf", 0.4042, 0.0707, 0.8331], ["O", 0.5536, 0.9423, 0.7165], ["O", 0.878, 0.8875, 0.9822], ["O", 0.1304, 0.6297, 0.4558], ["O", 0.8303, 0.0439, 0.6295], ["O", 0.0471, 0.6537, 0.6485], ["O", 0.3459, 0.4205, 0.8503], ["O", 0.5359, 0.2409, 0.9522], ["O", 0.2607, 0.9835, 0.5447], ["Ca", 0.9189, 0.6776, 0.5876], ["Hf", 0.4323, 0.9344, 0.6493], ["O", 0.3302, 0.6885, 0.7932], ["Hf", 0.4104, 0.594, 0.8438], ["Hf", 0.8786, 0.3686, 0.527], ["O", 0.2594, 0.3833, 0.5711], ["O", 0.0387, 0.2068, 0.9575], ["O", 0.1259, 0.524, 0.8383]]}, "structure_after_r2scan": {"lattice_angstrom": [[10.88, 0.0, 0.0], [0.0, 10.88, 0.0], [0.0, 0.0, 30.867]], "sites_fractional": [["Si", 0.945, 0.958, 0.4466], ["Si", 0.2788, 0.2706, 0.4335], ["Si", 0.0258, 0.5309, 0.4432], ["Si", 0.2372, 0.7338, 0.4433], ["Si", 0.5305, 0.0202, 0.4372], ["Si", 0.73, 0.2307, 0.4346], ["Si", 0.5503, 0.5414, 0.443], ["Si", 0.7508, 0.7475, 0.4307], ["Si", 0.1224, 0.3788, 0.3991], ["Si", 0.3768, 0.1169, 0.3956], ["Si", 0.1161, 0.8741, 0.4032], ["Si", 0.3833, 0.6279, 0.4008], ["Si", 0.6291, 0.3848, 0.3964], ["Si", 0.8735, 0.1138, 0.3973], ["Si", 0.6237, 0.8762, 0.3917], ["Si", 0.884, 0.6205, 0.3939], ["Si", 0.9998, 0.2464, 0.3544], ["Si", 0.2415, 0.9952, 0.3544], ["Si", 0.0039, 0.7538, 0.3524], ["Si", 0.2565, 0.5012, 0.3544], ["Si", 0.5, 0.2553, 0.353], ["Si", 0.7512, 0.0004, 0.35], ["Si", 0.4963, 0.7486, 0.3516], ["Si", 0.754, 0.5003, 0.351], ["Si", 0.125, 0.125, 0.3084], ["Si", 0.375, 0.375, 0.3084], ["Si", 0.125, 0.625, 0.3084], ["Si", 0.375, 0.875, 0.3084], ["Si", 0.625, 0.125, 0.3084], ["Si", 0.875, 0.375, 0.3084], ["Si", 0.625, 0.625, 0.3084], ["Si", 0.875, 0.875, 0.3084], ["Si", 0.0, 0.0, 0.2643], ["Si", 0.25, 0.25, 0.2643], ["Si", 0.0, 0.5, 0.2643], ["Si", 0.25, 0.75, 0.2643], ["Si", 0.5, 0.0, 0.2643], ["Si", 0.75, 0.25, 0.2643], ["Si", 0.5, 0.5, 0.2643], ["Si", 0.75, 0.75, 0.2643], ["Si", 0.125, 0.375, 0.2203], ["Si", 0.375, 0.125, 0.2203], ["Si", 0.125, 0.875, 0.2203], ["Si", 0.375, 0.625, 0.2203], ["Si", 0.625, 0.375, 0.2203], ["Si", 0.875, 0.125, 0.2203], ["Si", 0.625, 0.875, 0.2203], ["Si", 0.875, 0.625, 0.2203], ["Si", 0.0, 0.25, 0.1762], ["Si", 0.25, 0.0, 0.1762], ["Si", 0.0, 0.75, 0.1762], ["Si", 0.25, 0.5, 0.1762], ["Si", 0.5, 0.25, 0.1762], ["Si", 0.75, 0.0, 0.1762], ["Si", 0.5, 0.75, 0.1762], ["Si", 0.75, 0.5, 0.1762], ["Si", 0.125, 0.125, 0.1322], ["Si", 0.375, 0.375, 0.1322], ["Si", 0.125, 0.625, 0.1322], ["Si", 0.375, 0.875, 0.1322], ["Si", 0.625, 0.125, 0.1322], ["Si", 0.875, 0.375, 0.1322], ["Si", 0.625, 0.625, 0.1322], ["Si", 0.875, 0.875, 0.1322], ["Si", 0.0004, 0.0004, 0.0884], ["Si", 0.249, 0.2511, 0.0878], ["Si", 0.0019, 0.5025, 0.0874], ["Si", 0.2481, 0.7458, 0.0873], ["Si", 0.5037, 0.0022, 0.0886], ["Si", 0.7464, 0.249, 0.0882], ["Si", 0.4972, 0.5026, 0.0874], ["Si", 0.7488, 0.7495, 0.0883], ["Si", 0.1248, 0.3752, 0.0429], ["Si", 0.3786, 0.1275, 0.0448], ["Si", 0.1233, 0.874, 0.0439], ["Si", 0.3703, 0.6215, 0.0409], ["Si", 0.6223, 0.3768, 0.0439], ["Si", 0.8745, 0.1249, 0.0452], ["Si", 0.626, 0.8754, 0.0445], ["Si", 0.8715, 0.6252, 0.0433], ["Si", 0.9803, 0.2657, 0.0017], ["Si", 0.2782, 0.9759, 0.0049], ["Si", 0.9723, 0.7744, 0.0011], ["Si", 0.2573, 0.4819, 0.9951], ["Si", 0.4767, 0.2754, 0.0], ["Si", 0.7628, 0.9901, 0.0012], ["Si", 0.4818, 0.77, 0.0021], ["Si", 0.7735, 0.4722, 0.0013], ["O", 0.716, 0.542, 0.8596], ["O", 0.9936, 0.809, 0.7153], ["O", 0.9885, 0.2706, 0.8361], ["Hf", 0.1679, 0.1395, 0.6742], ["Hf", 0.6869, 0.5901, 0.7919], ["Hf", 0.4189, 0.8255, 0.7573], ["Hf", 0.63, 0.1321, 0.905], ["O", 0.8053, 0.2316, 0.5761], ["O", 0.5237, 0.948, 0.5857], ["O", 0.8094, 0.801, 0.6569], ["Hf", 0.3946, 0.3459, 0.9072], ["Hf", 0.6416, 0.8627, 0.852], ["O", 0.784, 0.9288, 0.7335], ["Ca", 0.8585, 0.2858, 0.7372], ["O", 0.5687, 0.8002, 0.6475], ["O", 0.496, 0.1419, 0.7871], ["O", 0.9607, 0.9684, 0.8068], ["Hf", 0.9079, 0.9689, 0.6795], ["Hf", 0.5158, 0.2594, 0.681], ["O", 0.5641, 0.9129, 0.7964], ["O", 0.5208, 0.5199, 0.8036], ["O", 0.4572, 0.4076, 0.7089], ["O", 0.0632, 0.1182, 0.6005], ["O", 0.7617, 0.2439, 0.8776], ["O", 0.7911, 0.5741, 0.633], ["Hf", 0.6991, 0.8642, 0.6016], ["O", 0.0032, 0.5383, 0.7387], ["O", 0.7839, 0.6621, 0.7335], ["O", 0.2694, 0.2001, 0.814], ["O", 0.3642, 0.3728, 0.9796], ["O", 0.2301, 0.6334, 0.7155], ["O", 0.2565, 0.6992, 0.8789], ["Hf", 0.1071, 0.298, 0.5849], ["O", 0.7825, 0.2853, 0.479], ["Ca", 0.2595, 0.4282, 0.694], ["Hf", 0.9189, 0.0662, 0.554], ["O", 0.2287, 0.0387, 0.9613], ["O", 0.3182, 0.9297, 0.7997], ["O", 0.5233, 0.2157, 0.551], ["O", 0.0879, 0.9461, 0.6612], ["O", 0.7649, 0.9952, 0.8731], ["O", 0.0114, 0.2354, 0.5314], ["Hf", 0.903, 0.5946, 0.6861], ["Hf", 0.7939, 0.397, 0.6197], ["O", 0.704, 0.0518, 0.9583], ["Hf", 0.6359, 0.0619, 0.7578], ["O", 0.4819, 0.2226, 0.8721], ["O", 0.8446, 0.8439, 0.4557], ["O", 0.3203, 0.867, 0.7043], ["Hf", 0.8879, 0.1067, 0.8399], ["O", 0.5049, 0.4792, 0.5752], ["Ca", 0.4236, 0.3399, 0.7789], ["O", 0.0071, 0.7309, 0.9516], ["O", 0.9642, 0.0187, 0.4933], ["O", 0.9716, 0.4244, 0.5861], ["O", 0.545, 0.719, 0.9592], ["O", 0.144, 0.3052, 0.6495], ["O", 0.6562, 0.6505, 0.4588], ["O", 0.9514, 0.4931, 0.896], ["O", 0.7664, 0.7591, 0.8119], ["Hf", 0.6069, 0.5942, 0.5432], ["Hf", 0.1384, 0.1152, 0.9158], ["O", 0.2162, 0.4114, 0.771], ["O", 0.5581, 0.7045, 0.7474], ["Hf", 0.9123, 0.8212, 0.7742], ["O", 0.4807, 0.5098, 0.9047], ["O", 0.0797, 0.7552, 0.7934], ["O", 0.7991, 0.4397, 0.7922], ["Hf", 0.839, 0.4057, 0.8564], ["O", 0.4853, 0.7231, 0.5454], ["Hf", 0.1456, 0.5872, 0.7716], ["Hf", 0.9041, 0.8645, 0.9108], ["Hf", 0.1617, 0.7707, 0.6782], ["Hf", 0.1686, 0.3426, 0.8312], ["O", 0.721, 0.5168, 0.9555], ["O", 0.7771, 0.1364, 0.7907], ["O", 0.3212, 0.2039, 0.7012], ["O", 0.7569, 0.4744, 0.5545], ["O", 0.7417, 0.0063, 0.5572], ["O", 0.1984, 0.5271, 0.9492], ["Hf", 0.1592, 0.9472, 0.5952], ["Hf", 0.1949, 0.8313, 0.839], ["O", 0.5262, 0.9957, 0.8786], ["O", 0.5337, 0.7189, 0.863], ["O", 0.2638, 0.8115, 0.6238], ["O", 0.8719, 0.4043, 0.6789], ["O", 0.228, 0.9973, 0.8712], ["O", 0.3783, 0.8736, 0.9894], ["Hf", 0.4105, 0.8791, 0.529], ["O", 0.2203, 0.2726, 0.8972], ["O", 0.2828, 0.052, 0.6329], ["O", 0.4983, 0.9628, 0.4831], ["O", 0.9632, 0.4896, 0.4882], ["O", 0.3449, 0.3221, 0.4747], ["O", 0.6225, 0.1336, 0.4472], ["O", 0.737, 0.7275, 0.5633], ["O", 0.9845, 0.8991, 0.5761], ["Hf", 0.4278, 0.3594, 0.5357], ["O", 0.3025, 0.7878, 0.4851], ["O", 0.8757, 0.3681, 0.9898], ["O", 0.986, 0.1257, 0.7038], ["O", 0.0276, 0.7789, 0.8745], ["O", 0.6356, 0.3033, 0.6328], ["O", 0.5187, 0.0994, 0.6459], ["O", 0.5239, 0.4892, 0.492], ["Hf", 0.6352, 0.1372, 0.5921], ["O", 0.65, 0.2094, 0.7197], ["Hf", 0.0905, 0.6084, 0.9012], ["Hf", 0.6326, 0.6208, 0.9145], ["Hf", 0.6677, 0.7939, 0.7029], ["O", 0.9825, 0.0305, 0.8968], ["O", 0.7484, 0.7724, 0.903], ["Hf", 0.3868, 0.0748, 0.8343], ["O", 0.5401, 0.9391, 0.7142], ["O", 0.8733, 0.8886, 0.9815], ["O", 0.1336, 0.6286, 0.4562], ["O", 0.777, 0.0257, 0.6376], ["O", 0.0432, 0.6529, 0.6478], ["O", 0.3346, 0.4226, 0.8501], ["O", 0.5247, 0.2378, 0.951], ["O", 0.2629, 0.9714, 0.5455], ["Ca", 0.9262, 0.656, 0.5824], ["Hf", 0.4286, 0.9376, 0.6498], ["O", 0.3182, 0.697, 0.7976], ["Hf", 0.4016, 0.5965, 0.8465], ["Hf", 0.8781, 0.363, 0.5246], ["O", 0.2663, 0.3487, 0.5633], ["O", 0.0336, 0.2076, 0.9582], ["O", 0.118, 0.5288, 0.8382]]}, "definitions": "The barrier for holes is the channel's valence edge less the insulator's, and that for electrons is the insulator's conduction edge less the channel's. By our own rule, the glass's valence edge passes over one filled level for every 20 anions, which in oxides usually puts it 0.2 to 0.7 eV under the highest, and with nitrogen can put it further. Its conduction edge passes over up to as many empty levels that are spread over fewer than ten atoms.", "run_times": ["r²SCAN and HSE06 on the channel's crystal in our DFT code (8 atoms): 26 s on 16 vCPUs (Intel Xeon).", "melt, quench and vibrations of the glass with PET-MAD, 6 runs (99 atoms): 1,165 to 2,119 s each on 4 vCPUs (AMD EPYC, Intel Xeon).", "r²SCAN relaxation of the glass in our DFT code, 6 runs (99 atoms): 106 to 568 s each on 16 vCPUs (AMD EPYC, Intel Xeon).", "levels of the glass in our DFT code, once with HSE06 and twice with dielectric-dependent PBE0, 6 runs (99 atoms): 459 to 1,024 s each on 16 vCPUs (AMD EPYC, Intel Xeon).", "melt and quench of the insulator on the channel with PET-MAD, 10 runs (217 atoms): 577 to 1,484 s each on 16 vCPUs (AMD EPYC, Intel Xeon).", "r²SCAN relaxation of the stack in our DFT code, 10 runs (217 atoms): 171 to 624 s each on 16 vCPUs (AMD EPYC, Intel Xeon)."]}